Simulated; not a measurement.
{"formula": "Ti2NiRu", "space_group": "P4/mmm", "property": "magnetic ground state among collinear orders", "method": {"name": "r²SCAN", "program": "dft", "known_error": "On metals of V to Ni other than oxides and halides in our tests, it told rightly whether a magnet has a net moment or is an antiferromagnet in 82 of 96, made strong magnets' net moments 14% too large on average, and gave moments to 13 of 22 that have no magnetic order. Its competing phases and elements may have used any of our builds. Put on one zero, their energies agreed within 0.13 meV per atom in nine of ten, but about one magnetic run in fifty ended in another state."}, "notes": ["The moments are spins alone, and a site's is that within a sphere whose radius is about 0.4 of its atom's shortest bond.", "Plain r²SCAN's moments in the antiferromagnetic metals that we tested were about right where the measured ones are large, but 1 to 2 μB too high where those are about 2 μB or less. Plain r²SCAN also gives moments, small or large, to many metals that have no magnetic order."], "caution": "Some of these results are doubtful; see the notes after them.", "structure": {"cell": {"a": 3.068, "c": 5.924}, "sites": [["Ti", "2g", 0, 0, 0.2448], ["Ni", "1c", 0.5, 0.5, 0], ["Ru", "1d", 0.5, 0.5, 0.5]], "relaxed_in": "r²SCAN", "starting_structure": "a calculated one from the Alexandria database"}, "values": {"magnetic_order": "antiferromagnetic", "kind_of_order_is_decided_in_this_method": true, "net_moment_μB_per_formula_unit": 0.0, "site_moments_μB": {"Ni": [0.64, -0.64]}, "list_of_orders": [{"order": "the ground state's order (spins opposed in all of the Ni–Ni pairs at 3.07 Å and all at 5.91 Å)", "energy_meV_per_magnetic_atom": -38}, {"order": "spins opposed in all of the Ni–Ni pairs at 3.07 Å and none at 5.91 Å", "energy_meV_per_magnetic_atom": -24}, {"order": "spins opposed in half of the Ni–Ni pairs at 3.07 Å and none at 5.91 Å (0.3 μB on Ni)", "energy_meV_per_magnetic_atom": -0.2}, {"order": "parallel spins (0.1 μB on Ni)", "energy_meV_per_magnetic_atom": 0}]}, "ground_state": {"method": "r²SCAN", "program": "dft", "energy_above_hull_meV_per_atom": 40}, "notes_on_the_results": {"notes": ["By their coarse meshes of k-points, the list's energies can be several meV off.", "Spins are opposed in all of the Ni–Ni pairs at 3.07 Å and in none at 4.34 Å. The spins form alternating (111) layers, 2.0 Å apart.", "This is the lowest state found from 12 collinear starts. The list's distances and energies, per Ni, are from rougher runs with fewer k-points, on the structure relaxed from parallel spins. With the two compared states relaxed and with the full k-points, this state lies 37 meV per Ni below parallel spins. The list leaves out the state without moments, which lies at +1.7."]}}